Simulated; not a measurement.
{"formula": "Cs3Sc2PaSe6", "space_group": "C2/m", "property": "relaxed structure and formation energy", "method": {"name": "r²SCAN+rVV10", "program": "dft", "known_error": "On compounds of Pa to Cm in our tests, with or without rVV10, it missed over 50 measured formation enthalpies by 0.07 to 0.08 eV per atom and 147 volumes by 2.2% on average. Its competing phases and elements may have used any of our builds. Put on one zero, their energies agreed within 0.13 meV per atom in nine of ten, but about one magnetic run in fifty ended in another state."}, "notes": ["A learned potential took the relaxation's first steps, and DFT finished it. No distortion of lower symmetry was looked for, except any that an order of spins or orbitals brings, so the crystal may be unstable against one.", "The values with spin–orbit coupling rest on a further run, with no atom moved and the spins started along c. All the others leave it out. With Pa to Cm we haven't tested the coupling's effect on the formation energy against measurement, and it can differ much between functionals and between programs.", "The hull is built from a list of measured and predicted phases of these elements, in the same method. Most of those were relaxed by a learned potential and then loosely by DFT, which in a few left the potential's cell as it was.", "In our tests the cohesive energies of 22 transition metals missed by 0.4 eV per atom on average, and a compound carries its elements' errors in proportion.", "In our tests the cohesive energies of Th to Cm missed by up to 1 eV per atom.", "The states at the Fermi level are averaged over about 0.1 eV.", "A label such as Cs1 counts that element's sites, in the structure's order.", "The formation energy is relative to bcc Cs, hcp Sc (ferromagnetic in r²SCAN+rVV10, unlike the real metal; the moments lower that metal by about 40 meV per Sc atom), tetragonal Pa and trigonal Se.", "Our list of phases has no other structure of this formula, so none was compared.", "Few compounds of Pa have been made, so a missing competing phase is likelier than usual.", "A partly filled 5f shell has several states in r²SCAN, and a calculation can end in one that is up to 0.1 eV per atom above the lowest, with another gap and another ranking of the magnetic orders.", "The moments on protactinium are the spins alone, without the orbital moment, which opposes the spin and is usually as large or larger. The real moments on protactinium, and their order, may be quite different, or they may vanish.", "Protactinium has no stable isotope, so this crystal is radioactive.", "r²SCAN puts the filled 5f levels of protactinium too high and the empty ones too low, which can close a gap.", "r²SCAN+rVV10 can give a metal moments that are too large, or that the real one lacks, and can choose the wrong order."], "structure": {"cell": {"a": 7.079, "b": 12.264, "c": 8.642, "beta": 105.87}, "sites": [["Cs", "2a", 0, 0, 0], ["Cs", "4g", 0, 0.3355, 0], ["Sc", "4h", 0, 0.1668, 0.5], ["Pa", "2d", 0, 0.5, 0.5], ["Se", "4i", 0.2157, 0, 0.6823], ["Se", "8j", 0.2337, 0.3275, 0.6833]], "relaxed_in": "r²SCAN+rVV10", "before_relaxation": {"source": "a calculated one from the Alexandria database", "space_group": "C2/m", "cell": {"a": 7.156, "b": 12.394, "c": 8.705, "beta": 105.91}, "sites": [["Cs", "2a", 0, 0, 0], ["Cs", "4g", 0, 0.3338, 0], ["Sc", "4h", 0, 0.1667, 0.5], ["Pa", "2d", 0, 0.5, 0.5], ["Se", "4i", 0.2185, 0, 0.6813], ["Se", "8j", 0.2315, 0.329, 0.6815]]}}, "values": {"formation_energy_eV_per_atom": -1.753, "energy_above_hull_meV_per_atom": 12, "cohesive_energy_eV_per_atom": 4.57, "band_gap_eV": 0.0, "states_at_fermi_level_per_eV_per_atom": 0.51, "unenhanced_sommerfeld_coefficient_mJ_per_K2_per_mol_of_atoms": 1.2, "density_g_per_cm3": 5.49, "volume_Å3_per_atom": 30.07, "magnetic_order": "antiferromagnetic", "kind_of_order_is_decided_in_this_method": true, "net_moment_μB_per_formula_unit": 0.0, "formation_energy_with_spin_orbit_eV_per_atom": -1.752, "band_gap_with_spin_orbit_eV": 0.0, "states_at_fermi_level_with_spin_orbit_per_eV_per_atom": 0.51, "dimensions_of_bonding": 3, "is_polar": false, "nearest_neighbours_Å": {"Sc–Se": 2.77, "Pa–Se": 2.88, "Cs–Se": 3.49}, "neighbours": {"Cs1": "6 Se (2 at 3.49 and 4 at 3.56 Å)", "Cs2": "6 Se (2 at 3.50, 2 at 3.56 and 2 at 3.57 Å)", "Sc": "6 Se (4 at 2.77 and 2 at 2.78 Å) [ScSe₆ octahedron, angles 85 to 93°]", "Pa": "6 Se at 2.88 Å [PaSe₆ octahedron, angles 85 to 95°]", "Se1": "2 Sc at 2.77 Å, 1 Pa at 2.88 Å and 3 Cs (1 at 3.49 and 2 at 3.56 Å)", "Se2": "2 Sc at 2.77 and 2.78 Å, 1 Pa at 2.88 Å and 3 Cs (1 at 3.50, 1 at 3.56 and 1 at 3.57 Å)"}, "lowest_mixture_of_other_formulas": [{"formula": "CsScSe2", "space_group": "P6_3/mmc", "share_of_atoms": 0.667, "formation_energy_eV_per_atom": -1.867, "structure_is_from": "Alexandria"}, {"formula": "Cs2PaSe3", "space_group": "C2/m", "share_of_atoms": 0.2, "formation_energy_eV_per_atom": -1.623, "structure_is_by_analogy": true}, {"formula": "CsPa3Se4", "space_group": "P6_3/mmc", "share_of_atoms": 0.133, "formation_energy_eV_per_atom": -1.463, "structure_is_by_analogy": true}], "energy_above_that_mixture_meV_per_atom": 12}, "notes_on_the_results": {"notes": ["Through its 6 Se, Sc shares edges with 3 Sc and 3 Pa. Through its 6 Se, Pa shares edges with 6 Sc. That count leaves out Cs."]}, "run_times": {"relaxation_and_ground_state": ["The learned potential PET-MAD, first guess at the structure, which DFT may not use (12 atoms): 14 s on 4 vCPUs (AMD EPYC).", "r²SCAN+rVV10 single point (12 atoms, 30 k-points, spin-polarised): 2.4 min on 4 vCPUs (Intel Xeon).", "r²SCAN+rVV10 relaxation (12 atoms, 108 k-points, spin-polarised, 4 steps): 68 s on 16 vCPUs (Intel Xeon).", "r²SCAN+rVV10 single point, 11 runs: from 5 s (12 atoms, 144 k-points, light settings) to 70 s (24 atoms, 120 k-points, spin-polarised) on 16 vCPUs (Intel Xeon), summing to 7.2 min.", "r²SCAN+rVV10 single point with band energies (24 atoms, 120 k-points, bands at 107 k-points, spin-polarised): 4.2 min on 16 vCPUs (Intel Xeon).", "r²SCAN+rVV10 single point with density of states (24 atoms, 30 k-points, 240-point k-mesh for the density of states, spin-polarised): 1.9 min on 16 vCPUs (Intel Xeon).", "r²SCAN+rVV10+SOC single point with density of states (24 atoms, 30 k-points, 240-point k-mesh for the density of states): 5.1 min on 16 vCPUs (Intel Xeon).", "Together these used 5.4 vCPU-hours."]}}